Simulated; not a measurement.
{"formula": "K2BeSnSe4", "space_group": "I-4", "property": "spin–orbit splittings at the band edges", "method": {"name": "r²SCAN with spin–orbit coupling", "program": "dft", "known_error": "In our tests on 11 semiconductors with no atom heavier than tellurium, r²SCAN's split-off energies were typically 5% under the measured ones (in Carrier and Wei, arXiv:cond-mat/0403409), while its gaps are usually too narrow, and its spin splittings have had only one test against measurement (Sakano et al., arXiv:1205.3005)."}, "notes": ["The bands, and so the gap, were made self-consistent with spin–orbit coupling, with no atom moved.", "Coordinates of k are in the reciprocal axes of the conventional cell.", "The remaining notes are on the crystal's structure and ground state.", "The gap in r²SCAN+rVV10 is typically 20 to 30% too narrow, by our tests."], "values": {"r²SCAN_gap_without_the_coupling_eV": 2.2, "r²SCAN_gap_with_the_coupling_eV": 2.17, "valence_top_at": "near k = (0.02, 0.02, 0)", "conduction_bottom_at": "Γ", "valence_spin_splitting_meV": 9, "valence_spin_splitting_coefficient_α_eV_Å": 0.19, "conduction_spin_splitting_meV": 0, "conduction_spin_splitting_coefficient_α_eV_Å": 0.07}, "structure": {"cell": {"a": 7.242, "c": 8.482}, "sites": [["K", "2a", 0, 0, 0], ["K", "2c", 0, 0.5, 0.25], ["Be", "2b", 0, 0, 0.5], ["Sn", "2d", 0, 0.5, 0.75], ["Se", "8g", 0.159, 0.236, 0.6053]], "relaxed_in": "r²SCAN+rVV10", "starting_structure": "a calculated one from the Alexandria database"}, "ground_state": {"method": "r²SCAN+rVV10", "program": "dft", "energy_above_hull_meV_per_atom": 27, "magnetic_order": "none"}, "notes_on_the_results": {"notes": ["Without the coupling, neither edge is a threefold level that lies clear of the other bands, so no split-off energy is given.", "Spins at the valence edge: the band's two branches lie 9.5 meV apart. The edge lies 0.026 Å⁻¹ from Γ, where time reversal makes them meet, and 1.8 meV higher than the band there. Near Γ they part by 2αk, with a linear coefficient α of 0.19 eV Å across [0 0 1] and next to nothing along it. The spins turn the opposite way to k as k goes round the point, in Dresselhaus's pattern. Their component along any one axis makes up at most 50% of their squared length, with each direction of k weighted by its splitting squared. Rashba's pattern makes up 0% of the spins' squared length, with the same weights.", "Spins at the conduction edge: the band's two branches lie within 1 meV of each other. Near Γ they part by 2αk, with a linear coefficient α of 0.07 eV Å across [0 0 1] and next to nothing along it. The spins turn the opposite way to k as k goes round the point, in Dresselhaus's pattern. Their component along any one axis makes up at most 50% of their squared length, with each direction of k weighted by its splitting squared. Rashba's pattern makes up 0% of the spins' squared length, with the same weights."]}, "run_times": {"this_property": ["r²SCAN single point, 2 runs (8 atoms): 7 s (4×4×4 k-mesh) and 19 s (192 k-points) on 4 vCPUs (Intel Xeon).", "r²SCAN single point with band energies, 2 runs (8 atoms, 4×4×4 k-mesh): 12 s (bands at 3 k-points) and 16 s (bands at 42 k-points) on 4 vCPUs (Intel Xeon).", "r²SCAN+SOC single point with band energies (8 atoms, 4×4×4 k-mesh, with a search for the band edges over many further k-points): 26 s on 16 vCPUs (Intel Xeon).", "Together these used 11 vCPU-minutes."]}}